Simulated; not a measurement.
{"formula": "Ba2PbF8", "space_group": "Cm", "property": "effective masses", "method": {"name": "r²SCAN without spin–orbit coupling or phonons, as the bare bands' conductivity masses, averaged over each edge's carriers at 300 K", "program": "The DFT code and BoltzTraP2 26.3.1", "known_error": "We have no test on bands as narrow as its holes', whose masses depend strongly on the functional, and whose real carriers often hop as small polarons, while in our tests the electrons' masses of 12 semiconductors were 8% off HSE06's."}, "notes": ["A carrier's mass is the harmonic mean over directions.", "The distance to the next band is the least at one k-point, among the states within 0.1 eV of the edge.", "Spin–orbit coupling on its heavy atoms can change the masses markedly.", "Values are capped at 50 mₑ. A heavier mass is only rough, and the interpolation's noise can make it far too light.", "Coordinates of k are in the reciprocal axes of the conventional cell.", "The remaining notes are on the crystal's structure and ground state.", "The gap of a halide in r²SCAN is typically 25 to 35% too narrow, by our tests."], "caution": "The crystal's structure or ground state is in some doubt; see the notes after the results.", "values": {"electron_mass_mₑ": 1.2, "electron_masses_by_direction_mₑ": {"at 4° from c": 0.77, "at 4° from the normal to the bc plane": 1.2, "along b": 2.1}, "electron_density_of_states_mass_mₑ": 1.2, "effective_density_of_conduction_states_at_300_K_per_cm3": 3.1e+19, "conduction_bottom_at": "Γ", "distance_to_the_next_conduction_band_eV": "over 5", "hole_mass_mₑ": 24, "hole_masses_by_direction_mₑ": {"at 6° from [10−1]": 11, "at 22° from [101]": 45, "along b": "over 50"}, "hole_density_of_states_mass_mₑ": 25, "effective_density_of_valence_states_at_300_K_per_cm3": 3.1e+21, "valence_top_at": "zone-boundary point k = (0, 0, 0.5)", "distance_to_the_next_valence_band_eV": 0.0}, "structure": {"cell": {"a": 6.646, "b": 14.85, "c": 4.312, "beta": 126.15}, "sites": [["Ba", "4b", 0, 0.1702, 0], ["Pb", "2a", 0.4937, 0, 0.068], ["F", "2a", 0.1832, 0, 0.0963], ["F", "2a", 0.6331, 0, 0.6845], ["F", "4b", 0.0037, 0.2736, 0.495], ["F", "4b", 0.2741, 0.4034, 0.305], ["F", "4b", 0.2908, 0.1128, 0.7519]], "relaxed_in": "r²SCAN", "starting_structure": "a calculated one from the Alexandria database"}, "ground_state": {"method": "r²SCAN", "program": "dft", "energy_above_hull_meV_per_atom": 45, "magnetic_order": "none"}, "notes_on_the_results": {"notes": ["Electrons, whose edge lies at Γ: 0.77 mₑ at 4° from c, 1.24 at 4° from the normal to the bc plane and 2.10 along b, with a harmonic mean of 1.16. Their density-of-states mass, with all bands and valleys, is 1.16 mₑ. At the edge's own wavevector, the next band lies 5.96 eV higher. Among the states within 0.1 eV of the edge, that vertical distance falls to about 5.79 eV.", "Holes, whose edge lies at the zone-boundary point k = (0, 0, 0.5): 11.4 mₑ at 6° from [10−1], 45.4 at 22° from [101] and 73 along b, with a harmonic mean of 24.2. Their density-of-states mass, with all bands and valleys, is 24.6 mₑ. At the edge's own wavevector, the next band lies 0.08 eV lower. Among the states within 0.1 eV of the edge, that vertical distance falls to zero.", "The remaining notes are on the crystal's structure and ground state.", "The crystal lies 45 meV per atom above another structure of this formula, one built by analogy with a form of Ba₂ZrF₈, in space group Pnma."]}, "run_times": {"this_property": ["r²SCAN single point with band energies (11 atoms, 60 k-points, bands at 103 k-points): 41 s on 4 vCPUs (Intel Xeon).", "r²SCAN single point with band energies, 4 runs (11 atoms, 60 k-points): from 9 s (bands at 159 k-points) to 16 s (bands at 298 k-points) on 16 vCPUs (AMD EPYC), summing to 54 s.", "BoltzTraP2, band interpolation and Boltzmann transport (11 atoms, 7 bands, 520 irreducible k-points): 10 s on 4 vCPUs (AMD EPYC).", "Together these used 18 vCPU-minutes."]}}